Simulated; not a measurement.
{"formula": "C16H16N2O4S", "space_group": "P2_1", "property": "electric field gradients and quadrupole couplings", "method": {"name": "r²SCAN+rVV10", "program": "dft", "known_error": "In our tests on 74 crystals, 83 quadrupole couplings of various elements lay typically 10% from the measured ones, and within 25% four times in five, though small ones can be far off."}, "notes": ["The gradients are for atoms at rest. Vzz is the tensor's principal value of largest size. A coupling is the size of eQVzz/h, for the isotope's tabulated quadrupole moment Q (Stone, IAEA, INDC(NDS)-0833, 2021). A site's number counts its element's sites in the structure's order.", "Our tests had no ²H, and no ¹⁴N in a molecule. Where water or a CH₃, NH₃ or NH₄ group turns, a measured coupling is an average, and can be far smaller.", "The remaining notes are on the crystal's structure and ground state.", "In a crystal of molecules, the gap in r²SCAN+rVV10 was typically 35 to 45% narrower than by G₀W₀ in our tests."], "caution": "Some of these results are doubtful; see the notes after them.", "structure": {"cell": {"a": 7.542, "b": 7.311, "c": 13.692, "beta": 94.68}, "sites": [["C", "2a", 0.036, 0, 0.0939], ["C", "2a", 0.0257, 0.2027, 0.8441], ["C", "2a", 0.0933, 0.8443, 0.145], ["C", "2a", 0.1401, 0.5159, 0.9434], ["C", "2a", 0.1495, 0.1993, 0.4859], ["C", "2a", 0.1916, 0.1005, 0.404], ["C", "2a", 0.2033, 0.2159, 0.8809], ["C", "2a", 0.2234, 0.1499, 0.5785], ["C", "2a", 0.2594, 0.375, 0.9301], ["C", "2a", 0.2683, 0.6405, 0.6904], ["C", "2a", 0.3073, 0.9522, 0.4152], ["C", "2a", 0.3423, 0.0039, 0.5897], ["C", "2a", 0.3839, 0.9049, 0.5075], ["C", "2a", 0.3976, 0.7768, 0.7374], ["C", "2a", 0.4284, 0.9544, 0.6877], ["C", "2a", 0.4522, 0.1973, 0.1966], ["H", "2a", 0.0594, 0.3151, 0.4778], ["H", "2a", 0.1295, 0.1088, 0.0834], ["H", "2a", 0.1341, 0.1394, 0.3318], ["H", "2a", 0.1635, 0.7082, 0.6447], ["H", "2a", 0.1871, 0.6388, 0.9811], ["H", "2a", 0.1883, 0.2248, 0.6426], ["H", "2a", 0.2309, 0.8266, 0.1725], ["H", "2a", 0.2082, 0.5606, 0.7465], ["H", "2a", 0.3383, 0.5472, 0.6444], ["H", "2a", 0.3372, 0.8713, 0.3522], ["H", "2a", 0.3577, 0.3017, 0.169], ["H", "2a", 0.3977, 0.3869, 0.9577], ["H", "2a", 0.3811, 0.0993, 0.239], ["H", "2a", 0.4408, 0.5137, 0.2934], ["H", "2a", 0.475, 0.79, 0.5162], ["H", "2a", 0.5024, 0.1256, 0.1347], ["O", "2a", 0.0268, 0.3925, 0.16], ["O", "2a", 0.1345, 0.5563, 0.283], ["O", "2a", 0.3451, 0.9127, 0.9511], ["O", "2a", 0.4625, 0.6369, 0.1244], ["N", "2a", 0.049, 0.5372, 0.2038], ["N", "2a", 0.3103, 0.9491, 0.7682], ["S", "2a", 0.3684, 0.044, 0.8748]], "relaxed_in": "r²SCAN+rVV10", "starting_structure": "a measured one from the Crystallography Open Database"}, "values": {"sites": {"C1": {"Vzz_1e21_V_per_m2": 3.54, "asymmetry": 0.11}, "C2": {"Vzz_1e21_V_per_m2": -2.65, "asymmetry": 0.76}, "C3": {"Vzz_1e21_V_per_m2": 3.02, "asymmetry": 0.38}, "C4": {"Vzz_1e21_V_per_m2": 3.61, "asymmetry": 0.15}, "C5": {"Vzz_1e21_V_per_m2": 3.07, "asymmetry": 0.09}, "C6": {"Vzz_1e21_V_per_m2": 2.99, "asymmetry": 0.09}, "C7": {"Vzz_1e21_V_per_m2": -1.85, "asymmetry": 0.26}, "C8": {"Vzz_1e21_V_per_m2": 2.8, "asymmetry": 0.17}, "C9": {"Vzz_1e21_V_per_m2": 3.35, "asymmetry": 0.39}, "C10": {"Vzz_1e21_V_per_m2": 0.9, "asymmetry": 0.31}, "C11": {"Vzz_1e21_V_per_m2": 2.95, "asymmetry": 0.18}, "C12": {"Vzz_1e21_V_per_m2": 2.43, "asymmetry": 0.58}, "C13": {"Vzz_1e21_V_per_m2": 2.87, "asymmetry": 0.1}, "C14": {"Vzz_1e21_V_per_m2": 3.51, "asymmetry": 0.29}, "C15": {"Vzz_1e21_V_per_m2": 3.39, "asymmetry": 0.27}, "C16": {"Vzz_1e21_V_per_m2": 1.01, "asymmetry": 0.16}, "H1": {"Vzz_1e21_V_per_m2": 2.85, "asymmetry": 0.06, "isotope": "2H", "quadrupole_coupling_size_MHz": 0.197, "highest_NQR_line_MHz": 0.151}, "H2": {"Vzz_1e21_V_per_m2": 2.9, "asymmetry": 0.06, "isotope": "2H", "quadrupole_coupling_size_MHz": 0.2, "highest_NQR_line_MHz": 0.153}, "H3": {"Vzz_1e21_V_per_m2": 2.85, "asymmetry": 0.07, "isotope": "2H", "quadrupole_coupling_size_MHz": 0.197, "highest_NQR_line_MHz": 0.151}, "H4": {"Vzz_1e21_V_per_m2": 2.84, "asymmetry": 0.04, "isotope": "2H", "quadrupole_coupling_size_MHz": 0.196, "highest_NQR_line_MHz": 0.149}, "H5": {"Vzz_1e21_V_per_m2": 2.8, "asymmetry": 0.05, "isotope": "2H", "quadrupole_coupling_size_MHz": 0.193, "highest_NQR_line_MHz": 0.148}, "H6": {"Vzz_1e21_V_per_m2": 2.89, "asymmetry": 0.06, "isotope": "2H", "quadrupole_coupling_size_MHz": 0.199, "highest_NQR_line_MHz": 0.153}, "H7": {"Vzz_1e21_V_per_m2": 2.83, "asymmetry": 0.07, "isotope": "2H", "quadrupole_coupling_size_MHz": 0.196, "highest_NQR_line_MHz": 0.15}, "H8": {"Vzz_1e21_V_per_m2": 2.8, "asymmetry": 0.03, "isotope": "2H", "quadrupole_coupling_size_MHz": 0.193, "highest_NQR_line_MHz": 0.147}, "H9": {"Vzz_1e21_V_per_m2": 2.77, "asymmetry": 0.03, "isotope": "2H", "quadrupole_coupling_size_MHz": 0.191, "highest_NQR_line_MHz": 0.145}, "H10": {"Vzz_1e21_V_per_m2": 2.89, "asymmetry": 0.07, "isotope": "2H", "quadrupole_coupling_size_MHz": 0.2, "highest_NQR_line_MHz": 0.153}, "H11": {"Vzz_1e21_V_per_m2": 2.76, "asymmetry": 0.05, "isotope": "2H", "quadrupole_coupling_size_MHz": 0.191, "highest_NQR_line_MHz": 0.146}, "H12": {"Vzz_1e21_V_per_m2": 2.7, "asymmetry": 0.06, "isotope": "2H", "quadrupole_coupling_size_MHz": 0.187, "highest_NQR_line_MHz": 0.143}, "H13": {"Vzz_1e21_V_per_m2": 2.84, "asymmetry": 0.04, "isotope": "2H", "quadrupole_coupling_size_MHz": 0.197, "highest_NQR_line_MHz": 0.149}, "H14": {"Vzz_1e21_V_per_m2": 2.67, "asymmetry": 0.08, "isotope": "2H", "quadrupole_coupling_size_MHz": 0.185, "highest_NQR_line_MHz": 0.142}, "H15": {"Vzz_1e21_V_per_m2": 2.84, "asymmetry": 0.07, "isotope": "2H", "quadrupole_coupling_size_MHz": 0.196, "highest_NQR_line_MHz": 0.15}, "H16": {"Vzz_1e21_V_per_m2": 2.81, "asymmetry": 0.03, "isotope": "2H", "quadrupole_coupling_size_MHz": 0.194, "highest_NQR_line_MHz": 0.147}, "O1": {"Vzz_1e21_V_per_m2": -22.3, "asymmetry": 0.59, "isotope": "17O", "quadrupole_coupling_size_MHz": 13.8, "highest_NQR_line_MHz": 3.91}, "O2": {"Vzz_1e21_V_per_m2": -22.5, "asymmetry": 0.59, "isotope": "17O", "quadrupole_coupling_size_MHz": 13.9, "highest_NQR_line_MHz": 3.94}, "O3": {"Vzz_1e21_V_per_m2": 11.9, "asymmetry": 0.02, "isotope": "17O", "quadrupole_coupling_size_MHz": 7.36, "highest_NQR_line_MHz": 2.21}, "O4": {"Vzz_1e21_V_per_m2": 11.5, "asymmetry": 0.02, "isotope": "17O", "quadrupole_coupling_size_MHz": 7.09, "highest_NQR_line_MHz": 2.13}, "N1": {"Vzz_1e21_V_per_m2": -2.14, "asymmetry": 0.21, "Vzz_axis": "at 62° to its shortest bond (to O)", "isotope": "14N", "quadrupole_coupling_size_MHz": 1.06, "highest_NQR_line_MHz": 0.849}, "N2": {"Vzz_1e21_V_per_m2": 8.33, "asymmetry": 0.8, "Vzz_axis": "at 39° to its shortest bond (to C)", "isotope": "14N", "quadrupole_coupling_size_MHz": 4.11, "highest_NQR_line_MHz": 3.91}, "S": {"Vzz_1e21_V_per_m2": 2.81, "asymmetry": 0.52, "isotope": "33S", "quadrupole_coupling_size_MHz": 4.72, "highest_NQR_line_MHz": 2.47}}}, "ground_state": {"method": "r²SCAN+rVV10", "program": "dft", "energy_above_hull_meV_per_atom": 333, "magnetic_order": "none"}, "notes_on_the_results": {"notes": ["By Löwdin's projections, N1's p orbital along the axis of Vzz holds 1.13 electrons, and the two across it 1.06 each on average; N2's p orbital along the axis of Vzz holds 1.10 electrons, and the two across it 1.47 each on average. These counts move charge from anions to cations, so they compare only between sites with like neighbours, and to about 0.03 electron. In our tests such counts followed large changes of a gradient, but not always those of about 10%.", "Where the asymmetry is near 1, Vzz's sign and axis say little."]}, "run_times": {"this_property": ["r²SCAN+rVV10 single point with electric field gradients (78 atoms, 60 k-points): 41 s on 16 vCPUs (Intel Xeon).", "r²SCAN+rVV10 single point (78 atoms, 60 k-points): 69 s on 16 vCPUs (Intel Xeon).", "Together these used 29 vCPU-minutes."]}}